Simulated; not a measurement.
{"formula": "Cd3P2", "space_group": "P4_2/nmc", "property": "relaxed structure and ground state", "method": {"name": "B3LYP", "program": "dft", "in_general": "The crystal is relaxed with density functional theory in a plane-wave PAW code, using B3LYP, a hybrid functional that was fitted to molecules, with a fifth of exact exchange, with spin. DFT starts from a learned potential's guess (PET-MAD or PET-OMat) where that lies near the starting structure, and from the starting structure too where the guess goes far. A few collinear magnetic orders are tried wherever a moment survives, and the relaxation keeps the starting symmetry unless such an order lowers it. All this is at 0 K, for perfectly ordered crystals, without zero-point energy, spin–orbit coupling, a Hubbard U or long-range dispersion forces. Here r²SCAN relaxes each crystal first and searches its magnetic orders. B3LYP then relaxes it again on a coarser k-mesh, and its energy is corrected to the usual mesh by the change that r²SCAN shows between the two. In HSE06, where we tested it, that leaves an error of about 2 meV per atom in an insulator, and up to 20 in a metal. Where both functionals give a crystal no moments and a gap of over 0.15 eV, and r²SCAN shows that the coarser mesh displaces its structure, that is corrected in the same way.", "caveats": ["This is the tetragonal Cd₃P₂, of the Zn₃P₂ type. It has also been described as cubic."]}, "values": {"volume_Å3_per_atom": 25.37, "density_g_per_cm3": 5.23, "formation_energy_eV_per_atom": -0.171, "band_gap_eV": 0.79, "least_direct_gap_eV": 0.79, "magnetic_order": "none"}, "structure": {"origin_choice": 2, "cell": {"a": 8.959, "c": 12.64}, "sites": [["Cd", "8g", 0.25, 0.0448, 0.1383], ["Cd", "8g", 0.25, 0.5057, 0.4076], ["Cd", "8g", 0.25, 0.54, 0.8492], ["P", "4c", 0.75, 0.25, 0.0094], ["P", "4d", 0.25, 0.25, 0.4955], ["P", "8f", 0.0075, 0.9925, 0.25]], "relaxed_in": "B3LYP", "starting_structure": "a calculated one from the Materials Project", "before_relaxation": {"space_group": "P4_2/nmc", "origin_choice": 2, "cell": {"a": 8.803, "c": 12.35}, "sites": [["Cd", "8g", 0.25, 0.0389, 0.1323], ["Cd", "8g", 0.25, 0.5069, 0.4002], ["Cd", "8g", 0.25, 0.5353, 0.8505], ["P", "4c", 0.75, 0.25, 0.0078], ["P", "4d", 0.25, 0.25, 0.4909], ["P", "8f", 0.0075, 0.9925, 0.25]]}}, "notes_on_the_results": {"notes": ["Relaxed Cd₃P₂: space group P4_2/nmc, 40 atoms in the primitive cell, 25.37 Å³ per atom, 5.23 g/cm³", "Neighbours: Cd1 has 4 P (1 at 2.58, 2 at 2.63 and 1 at 3.23 Å) [CdP₄ tetrahedron, uneven bonds, angles 99 to 120°]. Cd2 has 4 P (1 at 2.54, 1 at 2.55 and 2 at 2.95 Å, the nearest two 124° apart) [CdP₄ tetrahedron, uneven bonds, angles 95 to 124°]. Cd3 has 4 P (1 at 2.60, 2 at 2.66 and 1 at 3.19 Å) [CdP₄ tetrahedron, uneven bonds, angles 98 to 120°]. P1 has 6 Cd (2 at 2.54, 2 at 2.60 and 2 at 3.23 Å). P2 has 6 Cd (2 at 2.55, 2 at 2.58 and 2 at 3.19 Å). P3 has 6 Cd (2 at 2.63, 2 at 2.66 and 2 at 2.95 Å). The shortest Cd–Cd distance is 3.43 Å.", "Formation energy: −0.171 eV per atom, from hcp Cd (space group P6_3/mmc) and black P (space group Cmce; measured enthalpies usually start from red P or else from white P, which lies higher).", "Magnetism: no moments.", "r²SCAN had relaxed the crystal to 23.83 Å³ per atom.", "Band gap (B3LYP): 0.79 eV, direct, at Γ. On this structure r²SCAN's gap is 0.27 eV, and direct."]}, "run_times": {"this_calculation": ["The learned potential PET-MAD, first guess at the structure, which DFT may not use (40 atoms): 13 s on 4 vCPUs (AMD EPYC).", "r²SCAN single point, 5 runs (40 atoms): from 14 s (18 k-points, spin-polarised) to 52 s (64 k-points) on 16 vCPUs, summing to 1.9 min.", "r²SCAN single point, 2 runs (40 atoms): 23 s (8 k-points) and 26 s (18 k-points, light settings) on 4 vCPUs (AMD EPYC).", "r²SCAN relaxation (40 atoms, 36 k-points, 4 steps): 18 s on 16 vCPUs (AMD EPYC).", "B3LYP relaxation (40 atoms, 8 k-points, 6 steps): 2.6 min on 32 vCPUs (Intel Xeon).", "r²SCAN single point with band energies, 3 runs (40 atoms, 36 k-points): from 14 s (bands at 3 k-points) to 30 s (bands at 33 k-points) on 16 vCPUs (AMD EPYC), summing to 60 s.", "B3LYP single point (40 atoms, 8 k-points): 26 s on 32 vCPUs (AMD EPYC).", "B3LYP single point with band energies (40 atoms, 8 k-points, bands at 3 k-points): 57 s on 32 vCPUs (AMD EPYC).", "Together these used 3.1 vCPU-hours."]}}